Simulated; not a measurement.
{"formula": "Ba2MgZnSb4", "space_group": "I-4m2", "property": "optical response and colour of a metal", "method": {"name": "r²SCAN+rVV10", "program": "dft", "known_error": "In our tests on 21 metals, its reflectance near 633 nm missed the measured one by 4 percentage points in the median, but by 19 to 28 in copper, TiN and AuAl₂, and in an earlier test by 38 in VN."}, "notes": ["The spectrum is that of independent particles, without local fields or spin–orbit coupling. The free electrons' damping isn't calculated, but taken as 0.1 eV. The transitions between bands are smeared by 0.1 eV, and their lifetimes, which would smooth peaks and dips, are left out.", "A reflectance is a flat surface's at normal incidence, and the colour is that of its mirror reflection in daylight. They and ε are means over polarisations. The film is free-standing and has that mean ε, and the sunlight is AM1.5G. The sphere is far smaller than the wavelength, and a value for a range is a mean over photon energy. The dip is the lowest clear local minimum from 390 to 750 nm, and its place is only rough.", "The lowest plasmon is taken as the first energy at which ε₁ rises through zero with an ε₂ under 2, or under 5 if that zero is sharp. The strongest peak of energy loss can lie far higher. Over 8 eV ε₁ often grazes zero, so the plasmon can be many eV wide, and another zero could have counted. Its energy hasn't been tested against measurement."], "values": {"unscreened_plasma_energy_of_free_electrons_eV": 3.29, "least_unscreened_plasma_energy_over_polarisations_eV": 0.2, "polarisation_of_plasmon_and_onset": "across c", "lowest_plasmon_eV": 12.1, "interband_onset_eV": null, "reflectance_percent": {"450 nm": 37, "550 nm": 28, "633 nm": 23, "650 nm": 23}, "permittivity_at_633_nm": {"ε1": 6.7, "ε2": 3.9}, "dip_in_reflectance": {"wavelength_nm": 650, "reflectance_percent": 23}, "interband_ε2": {"0.5 eV": 8.0, "0.75 eV": 8.2, "1 eV": 5.9, "1.25 eV": 3.5, "1.5 eV": 2.8, "2 eV": 3.8, "3 eV": 14, "5 eV": 8.3}, "colour_CIELAB": {"L*": 60, "a*": -2, "b*": -12, "C*": 12}, "sunlight_absorbed_by_an_opaque_piece_percent": 56, "daylight_through_a_10_nm_film_percent": 56, "width_of_hyperbolic_range_eV": 1.19, "absorption_of_a_small_sphere_in_water_um2_per_um3": {"400 to 700 nm": 8.7, "700 to 1350 nm": 13}, "mean_interband_ε2_from_800_to_2500_nm": 5.4}, "structure": {"cell": {"a": 4.476, "c": 24.607}, "sites": [["Ba", "4e", 0, 0, 0.1125], ["Mg", "2c", 0, 0.5, 0.25], ["Zn", "2d", 0, 0.5, 0.75], ["Sb", "4e", 0, 0, 0.319], ["Sb", "4f", 0, 0.5, 0.5003]], "relaxed_in": "r²SCAN+rVV10", "starting_structure": "a calculated one from the Open Quantum Materials Database"}, "ground_state": {"method": "r²SCAN+rVV10", "program": "dft", "energy_above_hull_meV_per_atom": 4, "magnetic_order": "none"}, "notes_on_the_results": {"notes": ["The free electrons' plasma energy is 3.29 eV (4.0 across c and 0.2 along c). The plasmon is given for light polarised across c, where the crystal conducts best. That polarisation's ε₁ first rises through zero at 1.72 eV, but with an ε₂ of 3.2 that is too damped to count as a plasmon. With such a loss a zero counts only if its width is under a fifth of its energy, and this one's width is 0.38 eV. The lowest zero that is sharp, or has little loss, is the plasmon at 12.10 eV.", "Up to 8 eV, the mean ε₂ of the transitions between bands has local peaks of 10 at 0.8 eV and 16 at 4.0 eV. For light polarised across c, the ε₂ of the transitions between bands is already over 1 at 0.3 eV, the lowest energy that is looked at, so no onset is given. A clear window, in which it stays under 1 just above the plasmon, is looked for only where the plasmon lies under 5 eV.", "At 633 nm, by axis, ε is 3.3 + 3.2i across c and 14 + 5.5i along c. Depending on the polarisation, it reflects 17% across c and 35% along c, a contrast of 18 points.", "Between 0.5 and 5 eV, a small sphere of it in water absorbs with its most prominent peak at 1.55 eV, where its cross-section for each volume is 29 μm² per μm³ and ε is −2.9 + 3.7i for the polarisation that absorbs most. By 5 eV that cross-section has risen further, to 62. The sphere's plasmon needs ε₁ near −3.5 and a small ε₂.", "From 0.3 eV, the lowest energy that is looked at, to 1.49 eV the crystal is hyperbolic: ε₁ is negative for one polarisation and positive for another, and in both larger in size than ε₂. The loss matters least at 0.60 eV, where ε is −66 + 13i across c and 13 + 1.9i along c. Its upper end is set by the negative ε₁, and just beyond it ε is −3.8 + 3.9i across c.", "The remaining notes are on the crystal's structure and ground state.", "Spin–orbit coupling takes the ground state's density of states at the Fermi level from 0.12 to 0.01 per eV per atom."]}, "run_times": {"this_property": ["r²SCAN+rVV10 single point with independent-particle optics (8 atoms, 256 k-points, 77 empty bands, k·p interpolation between the k-points): 29 min on 4 vCPUs (AMD EPYC)."]}}